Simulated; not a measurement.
{"formula": "HoMgSn", "space_group": "I4/mmm", "property": "surface energy and work function", "of": {"face": "(1 0 1)", "terminations": ["Mg, with Ho at 0.70 Å beneath it as cut", "Ho, with Sn at 0.83 Å beneath it as cut"]}, "method": {"name": "r²SCAN on a slab", "program": "our DFT code", "known_error": "In our r²SCAN tests, work functions were 0.2 eV too low on average and up to 0.7 (37 faces of 16 crystals), and five elements' mean surface energies within 21% of measurement; compounds' are untested."}, "notes": ["The surface stress is rough: in our test on one face of a metal, it went from 0.8 to 1.9 N/m with the mesh and the thickness.", "The cut breaks 11.2 Ho–Mg (3.42 Å), 11.2 Ho–Sn (3.12 Å), 5.6 Mg–Mg (3.09 Å) and 5.6 Mg–Sn (3.07 Å) bonds per nm², for the two new faces together.", "The slab's two sides differ, so its energy and stress are their means, and any pair of numbers is in the order of the terminations.", "The slab is bare and stoichiometric. A learned potential (PET-OMat) chose its cut and starting positions, from which r²SCAN relaxed it, with its middle held. A reconstruction may have been missed, and no other thickness was tried.", "The values leave out spin–orbit coupling.", "The remaining notes are on the crystal's structure and ground state.", "Ho is calculated as trivalent, with its 4f electrons held in the core, so their moment and levels are left out. Its PAW file is pslibrary's, regenerated with an added f projector that was set by agreement with VASP.", "The ground state's values with spin–orbit coupling are our DFT code's without it, plus the changes that VASP finds in r²SCAN, since our DFT code can't add it with our PAW files that hold 4f electrons in the core."], "caution": "The crystal's structure or ground state is in some doubt; see the notes after the results.", "values": {"mean_surface_energy_J_per_m2": 1.35, "work_function_eV": [3.65, 2.94], "mean_tensile_surface_stress_averaged_over_directions_N_per_m": 0.3, "outer_atoms_move_out_from_slab_middle_A": [{"Mg": 0.02}, {"Ho": -0.4}]}, "structure": {"cell": {"a": 4.368, "c": 15.801}, "sites": [["Ho", "4e", 0, 0, 0.1664], ["Mg", "4c", 0, 0.5, 0], ["Sn", "4e", 0, 0, 0.3633]], "relaxed_in": "r²SCAN", "starting_structure": "a calculated one from the Materials Project", "slab": {"atoms": 24, "thickness_A": 16.8, "surface_cell": {"a": 4.37, "b": 8.48, "gamma": 104.9}}}, "ground_state": {"method": "r²SCAN", "program": "our DFT code", "energy_above_hull_meV_per_atom": 0, "magnetic_order_without_4f_moments": "none"}, "notes_on_the_results": {"notes": ["Another cut of this face gives 1.35 J/m².", "The remaining notes are on the crystal's structure and ground state.", "Learned potentials relaxed some other structures of this formula and put them higher, and DFT didn't calculate them, so one may still be lower."]}, "run_times": {"this_property": ["The learned potential PET-OMat, first guess at the structure, which DFT may not use (6 atoms): 11 s on 4 vCPUs (AMD EPYC).", "The learned potential PET-OMat, screening and relaxations of candidate slabs, 3 runs (at most 112 atoms): from 35 s (1 face) to 2.7 min (12 faces) on 16 vCPUs, summing to 4.0 min.", "Our DFT code, r²SCAN relaxation in a fixed cell, 5 runs (cell with vacuum): from 9 s (12 atoms, 81 k-points, 4 steps) to 93 s (48 atoms, 27 k-points, 5 steps) on 16 vCPUs, summing to 5.2 min.", "Our DFT code, r²SCAN single point, 4 runs: from 35 s (12 atoms, 169 k-points, cell with vacuum) to 93 s (6 atoms, 1,456 k-points) on 4 vCPUs (AMD EPYC), summing to 4.1 min.", "Our DFT code, r²SCAN single point, 6 runs: from 28 s (12 atoms, 832 k-points) to 2.9 min (60 atoms, 36 k-points, cell with vacuum) on 16 vCPUs (AMD EPYC), summing to 7.5 min.", "Together these used 4.7 vCPU-hours.", "These runs were for 5 cuts of its faces together."]}}